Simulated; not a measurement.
{"formula": "YRhIrSi2", "space_group": "I-4m2", "property": "Bader charges", "method": {"name": "r²SCAN, with Bader's analysis of the density", "program": "our DFT code", "known_error": "In our tests on over 100 crystals, our DFT code's and VASP's mean charges of an element differed by 0.01 e in the median, and by about 0.3 e at most, in perchlorates, where our DFT code's match a calculation with all the electrons."}, "notes": ["A Bader charge is not an oxidation state: in a salt it's usually smaller, and in an alloy it also counts how the atoms share the space.", "Our own script averages the atoms' charges, and gives any maximum of the density on a bond between two like atoms of a non-metal or metalloid to those atoms.", "Electrons between the atoms, as in an electride, count as an atom's unless the density has a maximum there.", "The values leave out spin–orbit coupling."], "structure": {"cell": {"a": 4.05, "c": 9.95}, "sites": [["Y", "2a", 0, 0, 0], ["Rh", "2c", 0, 0.5, 0.25], ["Ir", "2d", 0, 0.5, 0.75], ["Si", "4e", 0, 0, 0.3775]], "relaxed_in": "r²SCAN", "starting_structure": "a calculated one from the Open Quantum Materials Database"}, "values": {"mean_charges_e": {"Y": 1.78, "Rh": -0.99, "Ir": -1.78, "Si": 0.5}, "mean_basin_volumes_Å3": {"Y": 14.5, "Rh": 18.4, "Ir": 22.4, "Si": 13.2}}, "ground_state": {"method": "r²SCAN", "program": "our DFT code", "energy_above_hull_meV_per_atom": 0, "magnetic_order": "none"}, "run_times": {"this_property": ["Our DFT code, r²SCAN single point with Bader charges (5 atoms, 1,125 k-points): 20 s on 4 vCPUs (AMD EPYC)."]}}